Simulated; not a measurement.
{"formula": "CaWO4", "space_group": "I4_1/a", "property": "core-level binding energy in X-ray photoemission", "of": {"line": "Ca 2p3/2"}, "method": {"name": "HSE06 without the valence electrons' spin–orbit coupling, with a core electron taken out of one atom in a supercell of 72 atoms, and the valence electrons relaxed (ΔSCF)", "program": "dft", "known_error": "In our tests without moments, this calculation in HSE06 missed 25 measured lines of B to Ti by 0.45 eV on average, mostly on the low side."}, "notes": ["The hole leaves the supercell charged. The DFT code adds 0.59 eV for its periodic images, with the electrons' permittivity of 3.6 that it gives in r²SCAN.", "Counted from the valence band's top, an energy tells as much of that top as of the atom's charge, and a spectrum that is counted from the Fermi level would lie higher.", "The energies are the calculation's own, with no measured line to set their scale. In the supercell, the DFT code's search for a lower state of the electrons was off. Satellites, vibrations and surfaces are left out.", "The remaining notes are on the crystal's structure and ground state.", "In a wide-gap oxide of Ti, V, Nb, Ta, Mo or W, the gap in r²SCAN is typically 0 to 15% below the measured edge of absorption, by our tests."], "values": {"binding_energy_from_the_valence_band_top_eV": 342.8, "counted_from": "the valence band's top"}, "structure": {"origin_choice": 2, "cell": {"a": 5.243, "c": 11.341}, "sites": [["Ca", "4a", 0, 0.25, 0.125], ["W", "4b", 0, 0.25, 0.625], ["O", "16f", 0.1535, 0.0087, 0.711]], "relaxed_in": "r²SCAN", "starting_structure": "a calculated one from the Materials Project"}, "ground_state": {"method": "r²SCAN", "program": "dft", "energy_above_hull_meV_per_atom": 0, "magnetic_order": "none"}, "notes_on_the_results": {"notes": ["The same calculation in plain r²SCAN gives 346.04 eV. Part of that difference is the core's own, and alike in all of the element's crystals.", "The remaining notes are on the crystal's structure and ground state.", "The crystal's relaxation began in space group C2/c with 12 atoms in the primitive cell, and ended within 0.03 Å of the higher symmetry of space group I4_1/a.", "An estimate puts this formula's other structure higher. It rests on a stored DFT result in the DFT code's r²SCAN+rVV10, shifted by a fit to the scale of the DFT code's r²SCAN. Only the shift depends on a structure that a learned potential relaxed."]}, "run_times": {"this_property": ["HSE06 single point (12 atoms, 36 k-points): 11 s on 16 vCPUs (AMD EPYC).", "r²SCAN DFPT permittivity and Born charges with their ground state (12 atoms, 60 k-points, 60-point k-mesh for the density and further k-points of its own for the field's response): 8 s on 16 vCPUs (Intel Xeon).", "pydefect, image-charge correction: 2 s on 4 vCPUs (AMD EPYC).", "HSE06 ΔSCF core-level binding energy from a ground state and a spin-polarised core-hole run (72 atoms, 6 k-points): 11 min on 32 vCPUs (AMD EPYC).", "r²SCAN single point (12 atoms, 36 k-points): 4 s on 4 vCPUs (AMD EPYC).", "r²SCAN ΔSCF core-level binding energy from a ground state and a spin-polarised core-hole run (72 atoms, 6 k-points): 59 s on 16 vCPUs (AMD EPYC).", "Together these used 6.1 vCPU-hours."]}}